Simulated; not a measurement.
{"formula": "NaAlSeS", "space_group": "I2_12_12_1", "property": "relaxed structure and formation energy", "method": {"name": "r²SCAN", "program": "dft", "known_error": "On compounds other than oxides and halides in our tests, it missed measured formation enthalpies by 0.06 eV per atom and volumes by 1.6% on average. Its competing phases and elements may have used any of our builds. Put on one zero, their energies agreed within 0.13 meV per atom in nine of ten, but about one magnetic run in fifty ended in another state."}, "notes": ["A learned potential took the relaxation's first steps, and DFT finished it. No distortion of lower symmetry was looked for, except any that an order of spins or orbitals brings, so the crystal may be unstable against one.", "The hull is built from a list of measured and predicted phases of these elements, in the same method. Most of those were relaxed by a learned potential and then loosely by DFT, which in a few left the potential's cell as it was.", "The formation energy is relative to bcc Na, fcc Al, trigonal Se and orthorhombic S₈.", "The gap in r²SCAN is typically 20 to 30% too narrow, by our tests."], "structure": {"cell": {"a": 6.351, "b": 6.513, "c": 9.37}, "sites": [["Na", "4c", 0, 0.25, 0.1026], ["Al", "4c", 0, 0.25, 0.6189], ["Se", "4a", 0.695, 0, 0.25], ["S", "4b", 0.25, 0.928, 0]], "relaxed_in": "r²SCAN", "before_relaxation": {"source": "a calculated one from the Open Quantum Materials Database", "space_group": "I2_12_12_1", "cell": {"a": 6.368, "b": 6.508, "c": 9.57}, "sites": [["Na", "4c", 0, 0.25, 0.1085], ["Al", "4c", 0, 0.25, 0.6177], ["Se", "4a", 0.6937, 0, 0.25], ["S", "4b", 0.25, 0.9288, 0]]}}, "values": {"formation_energy_eV_per_atom": -1.322, "energy_above_hull_meV_per_atom": 7, "cohesive_energy_eV_per_atom": 3.86, "band_gap_eV": 3.81, "gap_is_direct": true, "least_direct_gap_eV": 3.81, "density_g_per_cm3": 2.76, "volume_Å3_per_atom": 24.22, "magnetic_order": "none", "dimensions_of_bonding": 3, "is_polar": false, "nearest_neighbours_Å": {"Al–S": 2.26, "Al–Se": 2.39, "Na–S": 2.8}, "neighbours": {"Na": "2 S at 2.80 Å and 2 Se at 2.88 Å [NaS₂Se₂, with angles of 97, 102, 123 and 140°]", "Al": "2 S at 2.26 Å and 2 Se at 2.39 Å [AlS₂Se₂ tetrahedron, angles 104 to 121°]", "Se": "2 Al at 2.39 Å (117° apart) and 2 Na at 2.88 Å", "S": "2 Al at 2.26 Å (118° apart) and 2 Na at 2.80 Å"}, "shortest_distances_of_other_pairs_Å": {"Na–Na": 3.71, "Na–Al": 3.86, "Al–Al": 3.88}, "lowest_mixture_of_other_formulas": [{"formula": "NaAlS2", "space_group": "I-42d", "share_of_atoms": 0.5, "formation_energy_eV_per_atom": -1.421, "structure_is_from": "OQMD"}, {"formula": "NaAlSe2", "space_group": "I-42d", "share_of_atoms": 0.5, "formation_energy_eV_per_atom": -1.23, "structure_is_from": "our own calculations"}], "energy_above_that_mixture_meV_per_atom": 3}, "notes_on_the_results": {"notes": ["Through its 2 Se and 2 S, Na shares corners with 4 Na (Na–S/Se–Na 83 to 96°) and 8 Al. Through its 2 Se and 2 S, Al shares corners with 8 Na and 4 Al (Al–S/Se–Al 117 to 118°).", "The crystal lies 7 meV per atom above another structure of this formula, one from our own calculations in space group Pnma. That structure has a formation energy of −1.329 eV per atom and 23.2 Å³ per atom, and is listed with 16 atoms in its primitive cell. On its own mesh of k-points, that structure's gap is 3.2 eV in r²SCAN.", "No moments survive from a start with parallel spins.", "The band gap is direct, at Γ. The valence bands are as high at a point near k = (0, 0.2, 1), to within 0.01 eV. Here k is in the reciprocal axes of the conventional cell."]}, "run_times": {"relaxation_and_ground_state": ["The learned potential PET-MAD, first guess at the structure, which DFT may not use (8 atoms): 8 s on 4 vCPUs (AMD EPYC).", "r²SCAN single point, 2 runs (8 atoms): 10 s (48 k-points, spin-polarised) and 10 s (200 k-points) on 4 vCPUs (Intel Xeon).", "r²SCAN relaxation (8 atoms, 48 k-points, 6 steps): 22 s on 4 vCPUs (Intel Xeon).", "r²SCAN single point with band energies, 2 runs (8 atoms, 48 k-points): 7 s (bands at 11 k-points) and 14 s (bands at 76 k-points) on 4 vCPUs (Intel Xeon).", "Together these used 4.7 vCPU-minutes."]}}